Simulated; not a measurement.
{"formula": "CoV3O8", "space_group": "Iba2", "property": "orbital make-up of the electronic states", "method": {"name": "r²SCAN+U (U = 2.3 eV on Co and 1 eV on V), with Löwdin's projections of the states", "program": "our DFT code", "known_error": "In our tests on eleven compounds of Cr to Ni, VASP's U, which acts on other orbitals than our DFT code's, gave the d states 1 to 9 points more of the valence edge, in one made the lowest empty state another band's, and moved the d states' centre up by up to 0.4 eV and the anion's p down by up to 0.6 in the five where those were compared, while another choice of orbitals often changes a share by 10 to 60% of itself."}, "notes": ["Our DFT code projects the states on free atoms' orbitals, made orthogonal by Löwdin's method, and our own script averages over energy, so counts and shares are approximate.", "A shell's centre is the mean energy of the middle 80% of its filled states, over all its element's atoms, and its marks are the means around their 10% and 90% points. Its count includes its share of the bonds, so a formally empty shell has one too.", "What a shell has below the lowest energy that is counted, as in the 2s bands of N, O and F, is left out, so its count can be short.", "Energies are from the valence-band top, and states are counted down to −12 eV. A shell may have gaps between its marks, so its centre is a mean and needn't be a level. Weight in a distant band can pull a mark far out, and the centre too.", "The U lowers the filled states of the shell that it acts on and raises the empty ones, so these figures depend on its size.", "The shares of the highest filled and the lowest empty state are means over any states that are degenerate with them. Those within 0.3 eV can differ, since a flatter band nearby can outweigh that state.", "The rest of the states lies in shells that aren't named, such as most elements' outer s, or in no orbital, as between the atoms. Most metals' empty p shells aren't projected on, so their neighbours' counts and shares take in part of that weight.", "The remaining notes are on the crystal's structure and ground state.", "In our tests on oxides, the gap in r²SCAN with a U missed measured ones by 0.5 eV on average, and was about as often too wide as too narrow.", "r²SCAN+U can choose the wrong magnetic order, or give one to a crystal that really has none."], "caution": "The crystal's structure or ground state is in some doubt; see the notes after the results.", "structure": {"cell": {"a": 9.84, "b": 14.275, "c": 8.431}, "sites": [["Co", "8c", 0.1732, 0.1568, 0], ["V", "8c", 0.0562, 0.2978, 0.3081], ["V", "8c", 0.1594, 0.1505, 0.6186], ["V", "8c", 0.1679, 0.477, 0.8133], ["O", "8c", 0.0113, 0.1112, 0.5629], ["O", "8c", 0.0177, 0.4201, 0.3166], ["O", "8c", 0.0868, 0.2321, 0.7993], ["O", "8c", 0.146, 0.2635, 0.4711], ["O", "8c", 0.1508, 0.2729, 0.1464], ["O", "8c", 0.2209, 0.4174, 0.6606], ["O", "8c", 0.2245, 0.0807, 0.8019], ["O", "8c", 0.2256, 0.4237, 0.9758]], "relaxed_in": "r²SCAN+U (U = 2.3 eV on Co and 1 eV on V)", "starting_structure": "a calculated one from the Materials Project"}, "values": {"filled_shells": {"Co 3d": {"electrons_per_atom": 7.1, "centre_eV": -3.06, "lower_mark_eV": -5.9, "upper_mark_eV": -0.8}, "V 3d": {"electrons_per_atom": 2.9, "centre_eV": -4.23, "lower_mark_eV": -6.0, "upper_mark_eV": -1.1}, "O 2p": {"electrons_per_atom": 4.8, "centre_eV": -3.8, "lower_mark_eV": -5.9, "upper_mark_eV": -1.8}}, "shares_within_0.3_eV_of_the_valence_band_top_percent": {"V 3d": 76, "O 2p": 20, "Co 3d": 2, "the rest": 2}, "shares_within_0.3_eV_of_the_conduction_band_bottom_percent": {"V 3d": 75, "O 2p": 19, "Co 3d": 3, "the rest": 4}, "shares_of_the_highest_filled_state_percent": {"V 3d": 73, "O 2p": 24, "Co 3d": 2, "the rest": 2}, "shares_of_the_lowest_empty_state_percent": {"V 3d": 77, "O 2p": 16, "Co 3d": 4, "the rest": 3}}, "ground_state": {"method": "r²SCAN+U", "program": "our DFT code", "energy_above_hull_meV_per_atom": 0, "magnetic_order": "antiferromagnetic", "kind_of_order_is_decided_in_this_method": false}, "notes_on_the_results": {"notes": ["The remaining notes are on the crystal's structure and ground state.", "The magnetic order is undecided, since the lowest states are too close to rank with confidence.", "The gap depends on the order: in r²SCAN+U and on the same k-points, another state, with a net moment of 4.0 μB per formula unit, has a gap that is 0.11 eV narrower.", "The electrons with a U may settle in several states, and this is the lowest that a search found in this cell."]}, "run_times": {"this_property": ["Our DFT code, r²SCAN+U single point with density of states (48 atoms, 4×4×4 k-mesh, 9×9×9 k-mesh for the density of states, spin-polarised): 43 min on 16 vCPUs (Intel Xeon)."]}}